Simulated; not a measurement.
{"formula": "V2MoSe4S2", "space_group": "P3m1", "property": "dielectric response", "method": {"name": "r²SCAN+U+rVV10 (U = 2.7 eV on Mo and 1 eV on V) finite displacements for the vibrations and the Born charges, by forces and Berry phases, and PBEsol+U (U = 4.38 eV on Mo and 2.4 eV on V) perturbation theory for the electronic permittivity, at 0 K, in its magnetic order", "program": "dft", "known_error": "In our tests on magnetic insulators, nearly all with a U, PBEsol's electronic permittivity on its own structures was typically 17% above the measured one (17 crystals, whose mean errors ran from 5 to 40%), and in CrN, where it stood in as it does here, both permittivities were about 35% above those of one measured film, but no tested crystal was made of layers or chains."}, "notes": ["The indices and the reflectance, at normal incidence, hold well below the gap and above the vibrations, and the polarisability is by Clausius and Mossotti's relation. A single permittivity is a mean over directions, and the single index and the reflectance follow from the mean electronic permittivity. The principal indices are listed lowest first, and the birefringence is their spread.", "Tensors have x along a and y in the plane of a and b, and a Born tensor is that of the atom at its site's listed position, with a row for each direction of the field. An element's sites are numbered in the structure's order.", "The listed frequencies are harmonic, at Γ and transverse, with each degenerate set given once, and a negative one is imaginary. Stability away from Γ wasn't calculated.", "The remaining notes are on the crystal's structure and ground state.", "r²SCAN+rVV10 can choose the wrong magnetic order, or give one to a crystal that really has none."], "caution": "Some of these results are doubtful; see the notes after them.", "structure": {"cell": {"a": 3.269, "c": 19.658}, "sites": [["V", "1a", 0, 0, 0], ["V", "1b", "1/3", "2/3", 0.33], ["Mo", "1a", 0, 0, 0.6508], ["Se", "1a", 0, 0, 0.2486], ["Se", "1a", 0, 0, 0.4112], ["Se", "1b", "1/3", "2/3", 0.0814], ["Se", "1b", "1/3", "2/3", 0.9187], ["S", "1b", "1/3", "2/3", 0.5731], ["S", "1b", "1/3", "2/3", 0.7284]], "relaxed_in": "r²SCAN+rVV10", "starting_structure": "a calculated one from the Alexandria database"}, "values": {"static_permittivity": null, "electronic_permittivity": 17.0, "ionic_permittivity": null, "refractive_index": 4.12, "principal_refractive_indices": [2.579, 4.71, 4.71], "birefringence": 2.13, "reflectance_below_the_gap": 0.372, "electronic_polarisability_Å3_per_formula_unit": 36.8, "static_permittivity_tensor": null, "electronic_permittivity_tensor": [[22.2, 0, 0], [0, 22.2, 0], [0, 0, 6.65]], "born_charges_e": [{"site": "V1", "mean": 0.14, "tensor": [[0.13, 0, 0], [0, 0.13, 0], [0, 0, 0.17]]}, {"site": "V2", "mean": 0.12, "tensor": [[0.13, 0, 0], [0, 0.13, 0], [0, 0, 0.11]]}, {"site": "Mo", "mean": -0.8, "tensor": [[-0.95, 0, 0], [0, -0.95, 0], [0, 0, -0.49]]}, {"site": "Se1", "mean": -0.06, "tensor": [[-0.07, 0, 0], [0, -0.07, 0], [0, 0, -0.05]]}, {"site": "Se2", "mean": -0.06, "tensor": [[-0.05, 0, 0], [0, -0.05, 0], [0, 0, -0.08]]}, {"site": "Se3", "mean": -0.07}, {"site": "Se4", "mean": -0.08, "tensor": [[-0.07, 0, 0], [0, -0.07, 0], [0, 0, -0.09]]}, {"site": "S1", "mean": 0.41, "tensor": [[0.47, 0, 0], [0, 0.47, 0], [0, 0, 0.29]]}, {"site": "S2", "mean": 0.39, "tensor": [[0.48, 0, 0], [0, 0.48, 0], [0, 0, 0.22]]}], "infrared_active_frequencies_cm-1": [-5, 22, 38, 42, 130, 132, 226, 228, 269, 277, 278, 357, 370, 371, 407, 454], "permittivity_that_each_adds": null, "other_optical_frequencies_cm-1": [], "highest_polar_longitudinal_frequency_cm-1": 454}, "ground_state": {"method": "r²SCAN+rVV10", "program": "dft", "energy_above_hull_meV_per_atom": 35, "magnetic_order": "ferrimagnetic", "kind_of_order_is_decided_in_this_method": false}, "notes_on_the_results": {"notes": ["In r²SCAN+rVV10 the gap is under 0.3 eV, so the crystal was relaxed again in r²SCAN+U+rVV10, with a U of 2.7 eV on Mo and 1 eV on V. These results are for that crystal, and the structure that is given is the one from which it began. The new cell is 0.5% larger, and its gap on the k-mesh is 0.50 eV.", "Perturbation theory here doesn't take r²SCAN with spin, so the electronic permittivity is PBEsol+U's, on the same structure. HSE06 gave no electronic permittivity. The response to a field didn't converge with the k-points of our usual mesh, and no finer one was run. So PBEsol stood in for HSE06, with a U of 4.38 eV on Mo and 2.4 eV on V. In our tests PBEsol+U's value was 8 to 34% above HSE06's in seven magnets, and 81% in one with a narrow gap, so it doesn't compare well with another crystal's in HSE06.", "The static permittivity is too unsure to count as a result. A polar vibration, at 5i cm⁻¹, is too near zero to tell whether the crystal would distort, since for such a vibration a real frequency under 20 cm⁻¹ can't be told from an imaginary one. From the electrons and the real vibrations alone, the static permittivity would be 22.2 in the plane of a and b and 6.66 along c, with a mean of 17.0.", "The lowest optical vibration's kinetic energy is 38% Se, 30% Mo, 20% S and 12% V, and the highest one's 60% S and 40% Mo.", "By site, the lowest vibration's kinetic energy is 30% Mo, 20% Se4, 18% Se3, 12% V1 and 10% S2.", "With so narrow a gap the electronic permittivity can be far off.", "For comparison, the crystal was relaxed again and calculated wholly in PBEsol, with a U of 4.38 eV on Mo and 2.4 eV on V, without dispersion forces. Against the new cell's, its volume there is 0.2% smaller. Its gap on the k-mesh is then 0.51 eV. That gives a mean electronic permittivity of 16.40 and a static one of 16.5, with the lowest vibration at 10 cm⁻¹. That relaxation, and any run in PBEsol with phonons or Berry phases, count in this record's times, but not in its values.", "A separate calculation in HSE06, on the structure that is given, and free to go on to a finer k-mesh, gave a mean electronic permittivity of 13.93.", "The remaining notes are on the crystal's structure and ground state.", "The magnetic order is undecided, since the lowest states are too close to rank with confidence. Its opposed V moments are equal, as in an antiferromagnet, and it counts as ferrimagnetic only because no symmetry relates their sites.", "The gap depends on the order: in r²SCAN+rVV10 and on the same k-points, another state, with a net moment of 2.0 μB per formula unit, has a gap that is 0.07 eV narrower.", "Calculated moments can open a gap as narrow as this crystal's in one that is really a metal, as r²SCAN's do in TaSe₂, though a real gap may also be wider."]}, "run_times": {"this_property": ["r²SCAN+U+rVV10 single point (9 atoms, 98 k-points, spin-polarised): 18 s on 4 vCPUs (AMD EPYC).", "r²SCAN+U+rVV10 single point (9 atoms, 288 k-points, spin-polarised): 12 s on 16 vCPUs (AMD EPYC).", "r²SCAN+U+rVV10 relaxation, 2 runs (9 atoms, spin-polarised): 15 s (144 k-points, 6 steps) and 15 s (242 k-points, 2 steps) on 16 vCPUs (AMD EPYC).", "r²SCAN+U+rVV10 single point with band energies, 3 runs (9 atoms, 242 k-points, spin-polarised): from 9 s (bands at 11 k-points) to 22 s (bands at 105 k-points) on 16 vCPUs (AMD EPYC), summing to 44 s.", "r²SCAN+U+rVV10 finite-difference Γ-point phonons with their ground state, 2 runs (9 atoms, spin-polarised): 4.2 min (242 k-points) and 12 min (900 k-points) on 16 vCPUs (AMD EPYC).", "r²SCAN+U+rVV10 single point with Berry-phase polarisation (9 atoms, 242 k-points, spin-polarised): 36 s on 4 vCPUs (AMD EPYC).", "r²SCAN+U+rVV10 single point with Berry-phase polarisation, 18 runs (9 atoms, 242 k-points, spin-polarised): 16 to 30 s each on 16 vCPUs (AMD EPYC), summing to 6.7 min.", "HSE06 single point (9 atoms, 98 k-points, spin-polarised): 66 s on 16 vCPUs (AMD EPYC).", "HSE06 DFPT permittivity and Born charges with their ground state (9 atoms, 98 k-points, spin-polarised): 25 min on 32 vCPUs (AMD EPYC).", "PBEsol+U single point, 7 runs (9 atoms, spin-polarised): from 7 s (36 k-points, light settings) to 29 s (288 k-points) on 4 vCPUs (AMD EPYC), summing to 1.7 min.", "PBEsol+U search for the lowest filling of the orbitals (9 atoms, 25 k-points, spin-polarised, light settings): 36 s on 4 vCPUs (AMD EPYC).", "PBEsol+U single point with band energies, 2 runs (9 atoms, spin-polarised): 15 s (242 k-points, bands at 105 k-points) and 24 s (288 k-points, bands at 122 k-points) on 16 vCPUs (AMD EPYC).", "PBEsol+U single point with band energies, 3 runs (9 atoms, spin-polarised): from 22 s (242 k-points, bands at 13 k-points) to 34 s (288 k-points, bands at 21 k-points) on 4 vCPUs (AMD EPYC), summing to 90 s.", "PBEsol+U DFPT permittivity and Born charges with their ground state (9 atoms, 242 k-points, 392-point k-mesh for the field's response in a reduced basis, 2,704-point k-mesh for the sum of the electric susceptibility, spin-polarised): 5.9 min on 16 vCPUs (AMD EPYC).", "PBEsol+U relaxation (9 atoms, 144 k-points, spin-polarised, 7 steps): 36 s on 4 vCPUs (AMD EPYC).", "PBEsol+U relaxation (9 atoms, 288 k-points, spin-polarised, 2 steps): 12 s on 16 vCPUs (AMD EPYC).", "PBEsol+U DFPT Γ-point phonons, permittivity and Born charges with their ground state (9 atoms, 288 k-points, 392-point k-mesh for the field's response in a reduced basis, 2,304-point k-mesh for the sum of the electric susceptibility, spin-polarised): 14 min on 16 vCPUs (Intel Xeon).", "Together these used 26 vCPU-hours."]}}